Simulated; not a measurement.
{"material": "amorphous Ga₄₆Zn₃₂Mg₂₂ oxide", "family": "amorphous oxide semiconductors", "design": {"base": "Ga", "second": "Zn", "second_percent": 32, "third": "Mg", "third_percent": 22, "fourth": null, "fourth_percent": 0}, "nominal_atomic_percent": {"Ga": 20.63, "Mg": 9.87, "O": 55.16, "Zn": 14.35}, "method": "One cell of this glass, which learned potentials quenched from the melt and DFT then relaxed. One cell's values scatter about the glass's. Springs kept the hot anions from pairing. So fast a quench leaves more disorder than a real glass has, and the composition may really crystallise or unmix. VASP then calculated the cells in r²SCAN+rVV10 at one k-point, without spin. A cell counts as relaxed if no force is over 0.15 eV/Å. A learned potential proposes how the ions follow a strain or a field, and directions in which it slides are pinned. That can leave one cell's modulus a fifth too high. The moduli are Voigt's averages, an upper bound. Neighbours are counted within 1.32 times the cation's usual distance to its three nearest anions, and their means are over the cations. The mean bond length averages each kind of bond's median. The formation energy is from the elements' crystals and molecules, whose runs had their own cutoff and k-meshes, with no correction. The electrons' responses are plain r²SCAN's. The spectrum is of independent electrons on a finer mesh, with the empty bands raised by HSE06's shift. Tauc's line is fitted where α is 30,000 to 200,000 per cm, and no gap is given where it ends well below the cells' lowest transitions. The index is at 633 nm, from ε∞ in a finite field, with that spectrum's dispersion.", "check_against_measurements": {"summary": "Against measurements on dense films and bulk glasses of oxides and oxynitrides, this method's mean error, and its root-mean-square error in a change, were: density 1% low and 5% (45 cases); Young's modulus 18% low and 21% (29 cases); index 1% high and 3% (34 cases); dielectric constant κ 3% low and 37% (76 cases); Tauc gap 13% low and 23% (31 cases, and 1 with no value). Over amorphous materials of all sorts, they were 1% high and 2% for 50 bond lengths, and 1% high and 13% for 53 coordination numbers. No formation energy or thermal conductivity was compared.", "properties": {"density": {"bar": "met", "least_change_taken_as_resolved": "12%"}, "Young's modulus": {"bar": "missed, with an error in a change of 21% (23% among films), against a bar of 11% and 64% for predicting no change", "least_change_taken_as_resolved": "26%"}, "refractive index": {"bar": "missed, with an error in a change of 4.1% among films, against a bar of 3.5% and 19% for predicting no change", "least_change_taken_as_resolved": "7%"}, "dielectric constant κ": {"bar": "missed, with an error in a change of 37% (45% among films), against a bar of 15% and 90% for predicting no change", "least_change_taken_as_resolved": "57%"}, "mean bond length": {"bar": "missed, with an error in a change of 2.7% among films, against a bar of 2% and 22% for predicting no change", "least_change_taken_as_resolved": "4%"}, "mean coordination number": {"bar": "missed, with an error in a change of 13% (15% among films), against a bar of 10% and 69% for predicting no change", "least_change_taken_as_resolved": "17%"}}}, "atoms_in_the_cell": {"Ga": 20, "Mg": 10, "O": 54, "Zn": 14}, "density_g_per_cm3": 4.706, "youngs_modulus_gpa": 92.431, "mean_coordination": 4.273, "mean_bond_length_angstrom": 1.938, "formation_energy_ev_per_atom": -2.053, "static_dielectric_constant": 10.699, "refractive_index": 1.859, "bulk_modulus_gpa": 98.581, "shear_modulus_gpa": 34.393, "electronic_dielectric_constant": 3.341, "hse06_gap_between_levels_at_gamma_ev": 3.268, "failures": [], "structure_from_the_learned_potential": {"cubic_cell_side_angstrom": 10.664, "positions_angstrom": {"Ga": [[2.362, 2.545, 9.829], [4.134, 7.945, 7.154], [9.429, 9.318, 0.469], [2.098, 7.724, 4.764], [4.082, 10.16, 1.948], [7.344, 5.971, 3.929], [2.618, 0.262, 4.798], [5.001, 3.365, 0.345], [1.401, 5.453, 10.482], [10.556, 5.513, 4.376], [4.807, 7.91, 3.894], [8.27, 6.866, 9.739], [10.139, 2.315, 3.465], [5.713, 0.362, 4.806], [6.342, 3.328, 5.257], [8.449, 1.351, 6.131], [5.922, 9.168, 9.763], [8.647, 9.63, 8.141], [2.578, 2.413, 2.464], [3.074, 10.296, 9.362]], "Mg": [[10.057, 2.506, 0.666], [3.424, 5.46, 2.387], [0.889, 8.074, 8.065], [6.962, 2.847, 2.55], [1.076, 3.09, 6.03], [0.881, 0.249, 0.86], [6.661, 6.542, 7.355], [0.668, 0.132, 7.353], [9.784, 7.87, 2.862], [8.927, 4.66, 6.83]], "O": [[5.51, 9.719, 0.828], [8.084, 5.599, 8.374], [0.816, 1.755, 2.266], [6.485, 7.439, 9.983], [2.473, 4.305, 9.391], [5.454, 3.829, 9.289], [0.764, 6.431, 9.055], [7.863, 3.071, 6.276], [4.41, 9.176, 8.638], [10.383, 5.955, 6.166], [7.638, 6.03, 5.721], [2.436, 4.346, 6.66], [2.377, 7.854, 6.608], [7.687, 8.25, 7.347], [2.384, 6.388, 1.028], [9.392, 0.722, 7.652], [4.8, 3.439, 6.217], [1.743, 1.286, 6.096], [7.304, 10.306, 9.324], [3.378, 1.394, 8.758], [10.479, 3.549, 7.432], [4.18, 0.317, 5.791], [7.113, 0.101, 6.029], [0.306, 9.052, 1.547], [3.415, 8.607, 2.803], [0.759, 1.723, 10.026], [3.542, 6.486, 4.257], [6.23, 7.122, 2.933], [3.329, 0.82, 3.136], [9.4, 0.453, 0.59], [8.586, 2.762, 9.943], [2.778, 10.243, 0.553], [9.685, 1.053, 4.746], [0.227, 4.358, 0.697], [0.156, 3.721, 4.435], [8.82, 8.577, 4.47], [1.462, 9.526, 4.584], [4.784, 6.334, 7.639], [7.946, 5.551, 0.388], [6.324, 1.878, 4.097], [8.91, 2.982, 2.291], [8.387, 8.275, 1.508], [6.256, 2.153, 0.918], [1.473, 9.774, 8.757], [9.376, 8.392, 9.51], [2.933, 3.876, 3.433], [5.639, 9.761, 3.458], [9.1, 5.941, 3.219], [4.977, 4.906, 1.35], [5.293, 8.256, 5.671], [3.323, 2.573, 0.768], [0.79, 6.976, 3.715], [6.533, 4.373, 3.753], [10.234, 9.099, 6.898]], "Zn": [[3.807, 1.888, 6.937], [9.198, 7.467, 6.169], [9.292, 4.89, 1.567], [7.162, 8.882, 5.544], [1.958, 8.123, 1.537], [7.565, 1.181, 10.525], [3.547, 4.646, 5.14], [6.16, 6.286, 0.917], [10.227, 9.829, 4.948], [4.059, 4.629, 8.107], [6.837, 9.032, 2.137], [9.963, 2.313, 8.728], [1.026, 5.142, 7.695], [7.351, 4.142, 9.523]]}}, "structure_relaxed_by_dft": {"cubic_cell_side_angstrom": 10.643, "positions_angstrom": {"Ga": [[2.342, 2.537, 9.807], [4.124, 7.939, 7.126], [9.412, 9.303, 0.462], [2.131, 7.762, 4.666], [4.081, 10.147, 1.988], [7.346, 5.968, 3.912], [2.599, 0.275, 4.811], [4.978, 3.339, 0.334], [1.417, 5.457, 10.461], [10.566, 5.51, 4.358], [4.818, 7.878, 3.886], [8.267, 6.845, 9.721], [10.098, 2.31, 3.457], [5.7, 0.362, 4.811], [6.335, 3.334, 5.254], [8.424, 1.354, 6.129], [5.908, 9.138, 9.746], [8.625, 9.611, 8.122], [2.556, 2.419, 2.468], [3.061, 10.26, 9.361]], "Mg": [[10.03, 2.496, 0.67], [3.424, 5.452, 2.387], [0.91, 8.053, 7.999], [6.929, 2.853, 2.542], [1.074, 3.093, 6.021], [0.865, 0.246, 0.878], [6.653, 6.521, 7.345], [0.657, 0.135, 7.355], [9.782, 7.848, 2.84], [8.923, 4.663, 6.809]], "O": [[5.478, 9.662, 0.837], [8.079, 5.577, 8.352], [0.799, 1.75, 2.256], [6.47, 7.406, 9.95], [2.471, 4.299, 9.366], [5.436, 3.802, 9.256], [0.765, 6.445, 9.042], [7.855, 3.082, 6.282], [4.391, 9.142, 8.627], [10.384, 5.951, 6.154], [7.634, 6.011, 5.712], [2.43, 4.345, 6.646], [2.378, 7.861, 6.54], [7.667, 8.221, 7.335], [2.426, 6.404, 1.008], [9.374, 0.726, 7.647], [4.784, 3.426, 6.21], [1.732, 1.295, 6.119], [7.287, 10.289, 9.315], [3.377, 1.38, 8.759], [10.464, 3.554, 7.417], [4.167, 0.301, 5.802], [7.097, 0.088, 6.038], [0.306, 9.028, 1.539], [3.366, 8.601, 2.88], [0.74, 1.703, 10.007], [3.563, 6.448, 4.235], [6.229, 7.112, 2.905], [3.331, 0.841, 3.154], [9.372, 0.461, 0.625], [8.564, 2.757, 9.94], [2.754, 10.169, 0.586], [9.647, 1.05, 4.737], [0.245, 4.349, 0.701], [0.146, 3.709, 4.434], [8.801, 8.541, 4.45], [1.426, 9.542, 4.554], [4.774, 6.316, 7.602], [7.929, 5.528, 0.39], [6.344, 1.87, 4.1], [8.872, 2.982, 2.276], [8.376, 8.238, 1.497], [6.218, 2.114, 0.93], [1.459, 9.739, 8.747], [9.362, 8.377, 9.484], [2.906, 3.883, 3.436], [5.626, 9.752, 3.442], [9.097, 5.926, 3.211], [4.97, 4.876, 1.353], [5.297, 8.244, 5.654], [3.301, 2.551, 0.77], [0.807, 6.966, 3.669], [6.504, 4.378, 3.744], [10.213, 9.086, 6.879]], "Zn": [[3.808, 1.878, 6.943], [9.19, 7.451, 6.164], [9.278, 4.875, 1.564], [7.158, 8.853, 5.527], [1.994, 8.16, 1.456], [7.54, 1.177, 10.514], [3.55, 4.656, 5.137], [6.141, 6.267, 0.906], [10.187, 9.817, 4.931], [4.045, 4.617, 8.077], [6.834, 9.01, 2.13], [9.931, 2.323, 8.711], [1.025, 5.148, 7.684], [7.331, 4.133, 9.504]]}}, "run_times": ["melt and quench on the learned potential PET-MAD-S 1.6 (with VASP's single points, to correct its pressure), 6 runs (96 to 98 atoms): 2,760 to 5,244 s each on 16 vCPUs (AMD EPYC).", "r²SCAN+rVV10 relaxation in VASP, 6 runs (96 to 98 atoms): 674 to 1,409 s each on 16 vCPUs (AMD EPYC).", "r²SCAN response to a field in VASP, 4 runs (96 to 98 atoms): 1,048 to 2,875 s each on 16 vCPUs (AMD EPYC, Intel Xeon).", "r²SCAN+rVV10 force constants in VASP, 4 runs (96 to 98 atoms): 1,195 to 1,357 s each on 16 vCPUs (AMD EPYC, Intel Xeon).", "r²SCAN+rVV10 elastic constants in VASP, 6 runs (96 to 98 atoms): 1,544 to 2,490 s each on 16 vCPUs (AMD EPYC, Intel Xeon).", "HSE06 levels in VASP, 4 runs (96 to 98 atoms): 186 to 213 s each on 16 vCPUs (Intel Xeon).", "r²SCAN optical spectrum in VASP, 4 runs (96 to 98 atoms): 1,423 to 1,817 s each on 16 vCPUs (AMD EPYC, Intel Xeon)."]}